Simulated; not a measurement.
{"formula": "K3TlF6", "space_group": "P2_1/c", "property": "Bader charges", "method": {"name": "r²SCAN, with Bader's analysis of the density", "program": "our DFT code", "known_error": "In our tests on over 100 crystals, our DFT code's and VASP's mean charges of an element differed by 0.01 e in the median, and by about 0.3 e at most, in perchlorates, where our DFT code's match a calculation with all the electrons."}, "notes": ["A Bader charge is not an oxidation state: in a salt it's usually smaller, and in an alloy it also counts how the atoms share the space.", "Our own script averages the atoms' charges, and gives any maximum of the density on a bond between two like atoms of a non-metal or metalloid to those atoms.", "The values leave out spin–orbit coupling.", "The remaining notes are on the crystal's structure and ground state.", "The gap of a halide in r²SCAN is typically 25 to 35% too narrow, by our tests."], "values": {"mean_charges_e": {"K": 0.9, "Tl": 1.91, "F": -0.77}, "mean_basin_volumes_Å3": {"K": 19.9, "Tl": 15.1, "F": 17.9}}, "structure": {"cell": {"a": 6.263, "b": 6.569, "c": 10.789, "beta": 124.39}, "sites": [["K", "2a", 0, 0, 0], ["K", "4e", 0.2239, 0.0588, 0.7447], ["Tl", "2d", 0.5, 0, 0.5], ["F", "4e", 0.1686, 0.1799, 0.448], ["F", "4e", 0.2523, 0.7306, 0.4252], ["F", "4e", 0.3945, 0.0608, 0.274]], "relaxed_in": "r²SCAN", "starting_structure": "a calculated one from the Open Quantum Materials Database"}, "ground_state": {"method": "r²SCAN", "program": "our DFT code", "energy_above_hull_meV_per_atom": 0, "magnetic_order": "none"}, "run_times": {"this_property": ["Our DFT code, r²SCAN single point with Bader charges (20 atoms, 96 k-points): 13 s on 16 vCPUs (Intel Xeon)."]}}